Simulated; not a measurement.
{"series": "dissociative adsorption, as the crystal changes (reaction: PH₃(g) → PH₂* + H*; face: (001)-β2(2×4); cover of the other sites: none; site: a threefold atom at the trench's edge and the dimer atom that it bears)", "what_changes": "the crystal", "about": "These values are gathered from the members' own records, and the series may have further members that aren't given here. A pair of members is compared in the methods that have both. The methods disagree on it if two put it in opposite orders, each by more than any stated margin, and it's otherwise too close to tell if one is within that margin. Signs are counted likewise. A percentage is null where the mean size is within the margin. Agreement between methods doesn't show that they're right.", "quantities": [{"quantity": "the barrier from the lowest earlier minimum on the surface to the saddle, in eV", "methods_and_checks": ["Plane-wave PAW DFT on slabs in the DFT code, with no zero-point terms. A learned potential proposed the structures, r²SCAN+rVV10 converged them, and any other method is a single point on those. This sort of step missed our check against measurements. Against 3 measured activation energies of hydrides' and HCl's sticking on Si(001) and Ge(001), with zero-point terms added and the lowest of our mechanisms for each, r²SCAN+rVV10 was off by 0.33 eV on average (98% of their mean size), and too low in each. On the same structures the error was 0.26 eV (77%) in HSE06-D3(BJ), 0.21 eV (62%) in rev-vdW-DF2, 0.19 eV (57%) in RPBE. An apparent activation energy of sticking is only a rough measure of the saddle's energy from the gas. RPBE has no dispersion term, so can put a state that dispersion binds, as it does a large adsorbed molecule, far too high. The methods' agreement is therefore also counted without it."], "members": [{"member": "GaAs, at a threefold atom at the trench's edge and the dimer atom that it bears (bare Ga and bare As)", "r²SCAN+rVV10": 1.21, "HSE06-D3(BJ)": 1.28, "rev-vdW-DF2": 1.18, "RPBE": 1.11, "ωB97M-V": 1.52}, {"member": "InAs, at a threefold atom at the trench's edge and the dimer atom that it bears (bare In and bare As)", "r²SCAN+rVV10": 1.17, "HSE06-D3(BJ)": 1.24, "rev-vdW-DF2": 1.16, "RPBE": 1.08}], "agreement": {"margin": 0.03, "all methods but RPBE": {"on_each_member's_sign": {"agree": 2, "disagree": 0}, "on_each_pair's_order": {"agree": 0, "disagree": 0, "too_close_to_tell": 1}}, "all methods": {"on_each_member's_sign": {"agree": 2, "disagree": 0}, "on_each_pair's_order": {"agree": 0, "disagree": 0, "too_close_to_tell": 1}}, "HSE06-D3(BJ) against r²SCAN+rVV10": {"on_each_member's_sign": {"agree": 2, "disagree": 0}, "on_each_pair's_order": {"agree": 1, "disagree": 0}, "mean_difference": 0.07, "mean_absolute_difference_as_percent_of_the_mean_size": 5.9, "mean_absolute_difference_in_changes_between_members_as_percent_of_their_mean_size": 0.0}, "rev-vdW-DF2 against r²SCAN+rVV10": {"on_each_member's_sign": {"agree": 2, "disagree": 0}, "on_each_pair's_order": {"agree": 0, "disagree": 0, "too_close_to_tell": 1}, "mean_difference": -0.02, "mean_absolute_difference_as_percent_of_the_mean_size": 1.7, "mean_absolute_difference_in_changes_between_members_as_percent_of_their_mean_size": 50.0}, "RPBE against r²SCAN+rVV10": {"on_each_member's_sign": {"agree": 2, "disagree": 0}, "on_each_pair's_order": {"agree": 0, "disagree": 0, "too_close_to_tell": 1}, "mean_difference": -0.095, "mean_absolute_difference_as_percent_of_the_mean_size": 8.0, "mean_absolute_difference_in_changes_between_members_as_percent_of_their_mean_size": 25.0}}}, {"quantity": "the largest rise on the whole way from the reactants to the products, any desorption included, in eV", "methods_and_checks": ["Plane-wave PAW DFT on slabs in the DFT code, with no zero-point terms. A learned potential proposed the structures, r²SCAN+rVV10 converged them, and any other method is a single point on those. This sort of step missed our check against measurements. Against 3 measured activation energies of hydrides' and HCl's sticking on Si(001) and Ge(001), with zero-point terms added and the lowest of our mechanisms for each, r²SCAN+rVV10 was off by 0.33 eV on average (98% of their mean size), and too low in each. On the same structures the error was 0.26 eV (77%) in HSE06-D3(BJ), 0.21 eV (62%) in rev-vdW-DF2, 0.19 eV (57%) in RPBE. An apparent activation energy of sticking is only a rough measure of the saddle's energy from the gas. RPBE has no dispersion term, so can put a state that dispersion binds, as it does a large adsorbed molecule, far too high. The methods' agreement is therefore also counted without it."], "members": [{"member": "GaAs, at a threefold atom at the trench's edge and the dimer atom that it bears (bare Ga and bare As)", "r²SCAN+rVV10": 1.21, "HSE06-D3(BJ)": 1.28, "rev-vdW-DF2": 1.18, "RPBE": 1.11, "ωB97M-V": 1.52}, {"member": "InAs, at a threefold atom at the trench's edge and the dimer atom that it bears (bare In and bare As)", "r²SCAN+rVV10": 1.17, "HSE06-D3(BJ)": 1.24, "rev-vdW-DF2": 1.16, "RPBE": 1.08}], "agreement": {"margin": 0.03, "all methods but RPBE": {"on_each_member's_sign": {"agree": 2, "disagree": 0}, "on_each_pair's_order": {"agree": 0, "disagree": 0, "too_close_to_tell": 1}}, "all methods": {"on_each_member's_sign": {"agree": 2, "disagree": 0}, "on_each_pair's_order": {"agree": 0, "disagree": 0, "too_close_to_tell": 1}}, "HSE06-D3(BJ) against r²SCAN+rVV10": {"on_each_member's_sign": {"agree": 2, "disagree": 0}, "on_each_pair's_order": {"agree": 1, "disagree": 0}, "mean_difference": 0.07, "mean_absolute_difference_as_percent_of_the_mean_size": 5.9, "mean_absolute_difference_in_changes_between_members_as_percent_of_their_mean_size": 0.0}, "rev-vdW-DF2 against r²SCAN+rVV10": {"on_each_member's_sign": {"agree": 2, "disagree": 0}, "on_each_pair's_order": {"agree": 0, "disagree": 0, "too_close_to_tell": 1}, "mean_difference": -0.02, "mean_absolute_difference_as_percent_of_the_mean_size": 1.7, "mean_absolute_difference_in_changes_between_members_as_percent_of_their_mean_size": 50.0}, "RPBE against r²SCAN+rVV10": {"on_each_member's_sign": {"agree": 2, "disagree": 0}, "on_each_pair's_order": {"agree": 0, "disagree": 0, "too_close_to_tell": 1}, "mean_difference": -0.095, "mean_absolute_difference_as_percent_of_the_mean_size": 8.0, "mean_absolute_difference_in_changes_between_members_as_percent_of_their_mean_size": 25.0}}}, {"quantity": "the saddle's energy from the gas, in eV", "methods_and_checks": ["Plane-wave PAW DFT on slabs in the DFT code, with no zero-point terms. A learned potential proposed the structures, r²SCAN+rVV10 converged them, and any other method is a single point on those. This sort of step missed our check against measurements. Against 3 measured activation energies of hydrides' and HCl's sticking on Si(001) and Ge(001), with zero-point terms added and the lowest of our mechanisms for each, r²SCAN+rVV10 was off by 0.33 eV on average (98% of their mean size), and too low in each. On the same structures the error was 0.26 eV (77%) in HSE06-D3(BJ), 0.21 eV (62%) in rev-vdW-DF2, 0.19 eV (57%) in RPBE. An apparent activation energy of sticking is only a rough measure of the saddle's energy from the gas. RPBE has no dispersion term, so can put a state that dispersion binds, as it does a large adsorbed molecule, far too high. The methods' agreement is therefore also counted without it."], "members": [{"member": "GaAs, at a threefold atom at the trench's edge and the dimer atom that it bears (bare Ga and bare As)", "r²SCAN+rVV10": 0.38, "HSE06-D3(BJ)": 0.31, "rev-vdW-DF2": 0.52, "RPBE": 0.92, "ωB97M-V": 0.72}, {"member": "InAs, at a threefold atom at the trench's edge and the dimer atom that it bears (bare In and bare As)", "r²SCAN+rVV10": 0.5, "HSE06-D3(BJ)": 0.45, "rev-vdW-DF2": 0.63, "RPBE": 0.99}], "agreement": {"margin": 0.03, "all methods but RPBE": {"on_each_member's_sign": {"agree": 2, "disagree": 0}, "on_each_pair's_order": {"agree": 1, "disagree": 0}}, "all methods": {"on_each_member's_sign": {"agree": 2, "disagree": 0}, "on_each_pair's_order": {"agree": 1, "disagree": 0}}, "HSE06-D3(BJ) against r²SCAN+rVV10": {"on_each_member's_sign": {"agree": 2, "disagree": 0}, "on_each_pair's_order": {"agree": 1, "disagree": 0}, "mean_difference": -0.06, "mean_absolute_difference_as_percent_of_the_mean_size": 13.6, "mean_absolute_difference_in_changes_between_members_as_percent_of_their_mean_size": 16.7}, "rev-vdW-DF2 against r²SCAN+rVV10": {"on_each_member's_sign": {"agree": 2, "disagree": 0}, "on_each_pair's_order": {"agree": 1, "disagree": 0}, "mean_difference": 0.135, "mean_absolute_difference_as_percent_of_the_mean_size": 30.7, "mean_absolute_difference_in_changes_between_members_as_percent_of_their_mean_size": 8.3}, "RPBE against r²SCAN+rVV10": {"on_each_member's_sign": {"agree": 2, "disagree": 0}, "on_each_pair's_order": {"agree": 1, "disagree": 0}, "mean_difference": 0.515, "mean_absolute_difference_as_percent_of_the_mean_size": 117.0, "mean_absolute_difference_in_changes_between_members_as_percent_of_their_mean_size": 41.7}}}, {"quantity": "the adsorption energy, in eV", "methods_and_checks": ["Plane-wave PAW DFT on slabs in the DFT code, with no zero-point terms. A learned potential proposed the structures, r²SCAN+rVV10 converged them, and any other method is a single point on those. This sort of step missed our check against measurements. Against 3 measured activation energies of hydrides' and HCl's sticking on Si(001) and Ge(001), with zero-point terms added and the lowest of our mechanisms for each, r²SCAN+rVV10 was off by 0.33 eV on average (98% of their mean size), and too low in each. On the same structures the error was 0.26 eV (77%) in HSE06-D3(BJ), 0.21 eV (62%) in rev-vdW-DF2, 0.19 eV (57%) in RPBE. An apparent activation energy of sticking is only a rough measure of the saddle's energy from the gas. RPBE has no dispersion term, so can put a state that dispersion binds, as it does a large adsorbed molecule, far too high. The methods' agreement is therefore also counted without it."], "members": [{"member": "GaAs, at a threefold atom at the trench's edge and the dimer atom that it bears (bare Ga and bare As)", "r²SCAN+rVV10": -0.83, "HSE06-D3(BJ)": -0.97, "rev-vdW-DF2": -0.66, "RPBE": -0.19, "ωB97M-V": -0.8}, {"member": "InAs, at a threefold atom at the trench's edge and the dimer atom that it bears (bare In and bare As)", "r²SCAN+rVV10": -0.67, "HSE06-D3(BJ)": -0.8, "rev-vdW-DF2": -0.53, "RPBE": -0.09}], "agreement": {"margin": 0.03, "all methods but RPBE": {"on_each_member's_sign": {"agree": 2, "disagree": 0}, "on_each_pair's_order": {"agree": 1, "disagree": 0}}, "all methods": {"on_each_member's_sign": {"agree": 2, "disagree": 0}, "on_each_pair's_order": {"agree": 1, "disagree": 0}}, "HSE06-D3(BJ) against r²SCAN+rVV10": {"on_each_member's_sign": {"agree": 2, "disagree": 0}, "on_each_pair's_order": {"agree": 1, "disagree": 0}, "mean_difference": -0.135, "mean_absolute_difference_as_percent_of_the_mean_size": 18.0, "mean_absolute_difference_in_changes_between_members_as_percent_of_their_mean_size": 6.3}, "rev-vdW-DF2 against r²SCAN+rVV10": {"on_each_member's_sign": {"agree": 2, "disagree": 0}, "on_each_pair's_order": {"agree": 1, "disagree": 0}, "mean_difference": 0.155, "mean_absolute_difference_as_percent_of_the_mean_size": 20.7, "mean_absolute_difference_in_changes_between_members_as_percent_of_their_mean_size": 18.7}, "RPBE against r²SCAN+rVV10": {"on_each_member's_sign": {"agree": 2, "disagree": 0}, "on_each_pair's_order": {"agree": 1, "disagree": 0}, "mean_difference": 0.61, "mean_absolute_difference_as_percent_of_the_mean_size": 81.3, "mean_absolute_difference_in_changes_between_members_as_percent_of_their_mean_size": 37.5}}}, {"quantity": "the reaction energy, in eV", "methods_and_checks": ["Plane-wave PAW DFT on slabs in the DFT code, with no zero-point terms. A learned potential proposed the structures, r²SCAN+rVV10 converged them, and any other method is a single point on those. This sort of step missed our check against measurements. Against 3 measured activation energies of hydrides' and HCl's sticking on Si(001) and Ge(001), with zero-point terms added and the lowest of our mechanisms for each, r²SCAN+rVV10 was off by 0.33 eV on average (98% of their mean size), and too low in each. On the same structures the error was 0.26 eV (77%) in HSE06-D3(BJ), 0.21 eV (62%) in rev-vdW-DF2, 0.19 eV (57%) in RPBE. An apparent activation energy of sticking is only a rough measure of the saddle's energy from the gas. RPBE has no dispersion term, so can put a state that dispersion binds, as it does a large adsorbed molecule, far too high. The methods' agreement is therefore also counted without it."], "members": [{"member": "GaAs, at a threefold atom at the trench's edge and the dimer atom that it bears (bare Ga and bare As)", "r²SCAN+rVV10": -0.77, "HSE06-D3(BJ)": -0.94, "rev-vdW-DF2": -0.56, "RPBE": -0.13, "ωB97M-V": -0.83}, {"member": "InAs, at a threefold atom at the trench's edge and the dimer atom that it bears (bare In and bare As)", "r²SCAN+rVV10": -0.6, "HSE06-D3(BJ)": -0.76, "rev-vdW-DF2": -0.41, "RPBE": -0.05}], "agreement": {"margin": 0.03, "all methods but RPBE": {"on_each_member's_sign": {"agree": 2, "disagree": 0}, "on_each_pair's_order": {"agree": 1, "disagree": 0}}, "all methods": {"on_each_member's_sign": {"agree": 2, "disagree": 0}, "on_each_pair's_order": {"agree": 1, "disagree": 0}}, "HSE06-D3(BJ) against r²SCAN+rVV10": {"on_each_member's_sign": {"agree": 2, "disagree": 0}, "on_each_pair's_order": {"agree": 1, "disagree": 0}, "mean_difference": -0.165, "mean_absolute_difference_as_percent_of_the_mean_size": 24.1, "mean_absolute_difference_in_changes_between_members_as_percent_of_their_mean_size": 5.9}, "rev-vdW-DF2 against r²SCAN+rVV10": {"on_each_member's_sign": {"agree": 2, "disagree": 0}, "on_each_pair's_order": {"agree": 1, "disagree": 0}, "mean_difference": 0.2, "mean_absolute_difference_as_percent_of_the_mean_size": 29.2, "mean_absolute_difference_in_changes_between_members_as_percent_of_their_mean_size": 11.8}, "RPBE against r²SCAN+rVV10": {"on_each_member's_sign": {"agree": 2, "disagree": 0}, "on_each_pair's_order": {"agree": 1, "disagree": 0}, "mean_difference": 0.595, "mean_absolute_difference_as_percent_of_the_mean_size": 86.9, "mean_absolute_difference_in_changes_between_members_as_percent_of_their_mean_size": 52.9}}}]}